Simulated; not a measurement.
{"formula": "Hf3SnO8", "space_group": "P2", "property": "point defect", "of": {"defect": "N on O's site", "site": ["O", "2e", 0.231, 0.9239, 0.329]}, "method": {"name": "HSE06 supercell at one k-point, with the atoms held where r²SCAN left them after a search in PBEsol, and corrected for its size", "program": "VASP 6.6.1, with our DFT code for the band gap and the permittivities, and pydefect 0.10.1 for the correction", "known_error": "Only two deep acceptors' levels were checked, which were 0.06 and 0.13 eV deeper than measured."}, "notes": ["VASP then ran HSE06 on three of the defect's structures and on the perfect cell, with the atoms held. Those are the states that were stable in r²SCAN or might become so, and the hybrid hasn't tested any other charge. The valence-band top is the perfect cell's highest level, moved by r²SCAN's step from its k-point to the true top, and the gap of 5.5 eV is HSE06's by our DFT code. These values leave out spin–orbit coupling, which hardly changes the ground state's gap.", "Each charge's spin was chosen at a k-point that splits degenerate levels, and in PBEsol unless another came close there, so a higher one may be the true one. Only the nearest neighbours are listed, so longer bonds may be left out.", "The remaining notes are on the crystal's structure and ground state.", "The gap in r²SCAN is typically 20 to 30% too narrow, by our tests."], "caution": "Some of these results are doubtful; see the notes after them.", "structure": {"cell": {"a": 4.882, "b": 5.728, "c": 5.217, "beta": 90.51}, "sites": [["Hf", "1a", 0, 0, 0], ["Hf", "1b", 0, 0.6424, 0.5], ["Hf", "1c", 0.5, 0.4998, 0], ["Sn", "1d", 0.5, 0.1474, 0.5], ["O", "2e", 0.2208, 0.7115, 0.83], ["O", "2e", 0.231, 0.9239, 0.329], ["O", "2e", 0.2729, 0.4225, 0.3251], ["O", "2e", 0.2752, 0.2105, 0.8249]], "relaxed_in": "r²SCAN", "starting_structure": "a calculated one from the Materials Project"}, "values": {"host_band_gap_eV": 5.51, "stable_charges": [1, 0, -1], "transition_levels": [{"charges": "+1/0", "above_valence_band_eV": 1.28, "below_conduction_band_eV": 4.23}, {"charges": "0/-1", "above_valence_band_eV": 2.5, "below_conduction_band_eV": 3.01}]}, "ground_state": {"method": "r²SCAN", "program": "our DFT code", "energy_above_hull_meV_per_atom": 34, "magnetic_order": "none"}, "notes_on_the_results": {"notes": ["Charges from +1 to −1 were calculated, in a supercell of 96 atoms whose images lie 11.3 Å apart. There, at one mean-value k-point, away from Γ, VASP relaxed twelve defect structures with PBEsol, and then, with r²SCAN, the best at each charge that the defect held. A relaxation stops, often at its first step in the second functional, once it is predicted to gain under 4 meV more in the first or 8 meV in the second, and that gain is counted. One that runs out of steps may have up to 50 meV left. The size correction (after Kumagai and Oba) uses a static permittivity of 17 to 21 by axis. Of three sites it is on the one that is lowest at a charge of −1, by 0.17 and 0.36 eV in PBEsol. Its other charges were started only there, and on another site its levels may differ. Of the four sites that O has, only three were calculated.", "As the Fermi level rises through the gap, the defect's charge goes from +1 to 0, then −1. (+1/0) lies 1.28 eV above the valence-band top and 4.23 eV below the conduction-band bottom. (0/−1) lies 2.50 eV above the valence-band top and 3.01 eV below the conduction-band bottom.", "Counting from the valence-band top, the study from r²SCAN's energies, in the same gap, has (+1/0) at 1.32 eV; (0/−1) at 2.51 eV.", "At a charge of −1, it has 1 Sn at 2.01 Å and 2 Hf at 2.06 Å, where O had 1 Sn at 2.03 Å and 2 Hf at 2.09 to 2.16 Å. At a charge of 0, with one unpaired electron and 78% of the atoms' spin on one N, it has 1 Sn at 2.06 Å and 2 Hf at 2.16 to 2.20 Å, where O had 1 Sn at 2.03 Å and 2 Hf at 2.09 to 2.16 Å. At a charge of +1, with two unpaired electrons and 79% of the atoms' spin on one N, it has 1 Sn at 2.11 Å and 2 Hf at 2.33 to 2.40 Å, where O had 1 Sn at 2.03 Å and 2 Hf at 2.09 to 2.16 Å.", "HSE06 often makes so wide a gap too narrow, by a few tenths of an eV or, in the widest, by over 2 eV, so levels may lie further from one edge or both than is given, and one just inside the true gap may be missed."]}, "run_times": {"this_property": ["Our DFT code, r²SCAN single point (12 atoms, 72 k-points): 16 s on 4 vCPUs (Intel Xeon Platinum 8488C).", "Our DFT code, HSE06 single point with band energies (12 atoms, 36 k-points, bands at 2 k-points): 48 s on 16 vCPUs (AMD EPYC).", "Our DFT code, r²SCAN single point with band energies (12 atoms, 128 k-points, bands at 4 k-points): 18 s on 4 vCPUs (Intel Xeon 6975P-C).", "Our DFT code, r²SCAN DFPT Γ-point phonons, permittivity and Born charges with their ground state (12 atoms, 72 k-points, further k-points of its own for the field's response): 28 s on 16 vCPUs (AMD EPYC).", "pydefect, finite-size charge corrections, 13 runs: 2 to 4 s each on 4 vCPUs, summing to 28 s.", "Its runs, timed or not, include those on the perfect crystal, and the semilocal search for the defect's structures."]}}